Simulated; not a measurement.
{"material": "amorphous B₀.₉Nb₀.₁O₁.₆ on 4H-SiC", "family": "amorphous insulators on GaN and silicon carbide", "design": {"channel": "4H-SiC", "host": "B", "guest": "Nb", "share": 0.1, "nitrogen": 0}, "what": "one periodic stack of amorphous B₀.₉Nb₀.₁O₁.₆ and 4H-SiC(0001), with two interfaces", "formula": "Nb5B41C120H24O86Si120", "method": "Quenched from the melt with the learned potential PET-MAD, and partly relaxed in r²SCAN with the channel's inner planes held. The barriers use this stack's line-up, HSE06 edges for the channel, and dielectric-dependent PBE0 edges for the vibrating glass. The channel is two mirrored halves, whose backs are capped with hydrogen and face each other across a gap.", "check_against_measurements": {"summary": "Barriers for holes were compared with 18 photoemission values from three groups, mostly of simple oxides on GaN. A change of insulator within one group's values was 0.63 eV off, against 1.03 eV for predicting no change, but among the metal oxides alone it was hardly better than predicting no change. Barriers for electrons failed the same check (1.6 eV off, no better than no change), and oxynitrides, the interface's own dipole and the other properties are unchecked.", "properties": {"barrier for holes": {"bar": "missed, with an error in a change of 0.63 eV, where 0.5 was allowed and predicting no change gives 1.03", "least_change_taken_as_resolved": "0.65 eV"}}, "failed": {"barrier for electrons": "an error in a change of 1.63 eV, against a bar of 0.50 and 1.60 for predicting no change"}}, "known_limit": "Against 12 measured cases on GaN and SiC, ten of this method's conduction edges were within about 0.8 eV, as often high as low. MgO's was about 3 eV too low, and that of an oxide of Al and Ti 1.5 eV too high. So a change in the barrier for electrons between insulators was no better than predicting none.", "caveats": ["By our own rule, a cell is partly crystallised if its cations' strongest Bragg peak is over half a perfect crystal's. Glassy ones have 0.15 to 0.4 of it, and some lie between.", "The hybrid's gaps of these glasses can miss those of real films by about 2 eV either way. Silica's is 9.9 eV against a measured 8.9 (Afanas'ev and Stesmans, 2000), and MgO's barriers on GaN are 2.3 eV for holes and 0.1 for electrons, against a measured 1.2 and 2.8 (Supardan and colleagues, 2019)."], "quench_ps": 13.8, "partly_crystallised": false, "strongest_bragg_peak_of_the_cations": 0.156, "barriers_ev": {"electrons": 1.466, "holes": 3.361}, "r2scan_gap_at_one_k_point_ev": 2.427, "largest_force_left_ev_angstrom": 0.081, "structure_from_learned_potential": {"lattice_angstrom": [[9.228, 5.328, 0.0], [-9.228, 5.328, 0.0], [0.0, 0.0, 48.766]], "sites_fractional": [["Si", 0.0032, 0.506, 0.5644], ["Si", 0.1729, 0.8394, 0.5617], ["Si", 0.9972, 0.0034, 0.5627], ["Si", 0.1663, 0.3373, 0.5622], ["Si", 0.3402, 0.6725, 0.5616], ["Si", 0.3342, 0.1697, 0.5616], ["Si", 0.5035, 0.4985, 0.5607], ["Si", 0.6609, 0.8324, 0.5614], ["Si", 0.505, 0.0075, 0.5608], ["Si", 0.6663, 0.339, 0.5596], ["Si", 0.8338, 0.6682, 0.5612], ["Si", 0.8268, 0.1686, 0.5619], ["C", 0.1703, 0.67, 0.5501], ["C", 0.3364, 0.0044, 0.5488], ["C", 0.1651, 0.1684, 0.5498], ["C", 0.3359, 0.5023, 0.5495], ["C", 0.5008, 0.8386, 0.5479], ["C", 0.4982, 0.3333, 0.5472], ["C", 0.6675, 0.6689, 0.5487], ["C", 0.8303, 0.001, 0.5499], ["C", 0.6672, 0.1727, 0.5475], ["C", 0.8374, 0.5043, 0.549], ["C", 0.0023, 0.8373, 0.5501], ["C", 0.9981, 0.3357, 0.5504], ["Si", 0.1671, 0.667, 0.5108], ["Si", 0.3341, 0.0008, 0.5102], ["Si", 0.1662, 0.1669, 0.5107], ["Si", 0.3337, 0.5002, 0.5105], ["Si", 0.5, 0.8342, 0.5098], ["Si", 0.4992, 0.3329, 0.5094], ["Si", 0.6667, 0.6669, 0.5101], ["Si", 0.8328, 0.0001, 0.5106], ["Si", 0.6667, 0.1676, 0.5096], ["Si", 0.8347, 0.5008, 0.5103], ["Si", 0.0005, 0.8342, 0.5106], ["Si", 0.9993, 0.334, 0.511], ["C", 0.1667, 0.5, 0.4975], ["C", 0.3333, 0.8333, 0.4975], ["C", 0.1667, 1.0, 0.4975], ["C", 0.3333, 0.3333, 0.4975], ["C", 0.5, 0.6667, 0.4975], ["C", 0.5, 0.1667, 0.4975], ["C", 0.6667, 0.5, 0.4975], ["C", 0.8333, 0.8333, 0.4975], ["C", 0.6667, 1.0, 0.4975], ["C", 0.8333, 0.3333, 0.4975], ["C", 0.0, 0.6667, 0.4975], ["C", 0.0, 0.1667, 0.4975], ["Si", 0.1667, 0.5, 0.4587], ["Si", 0.3333, 0.8333, 0.4587], ["Si", 0.1667, 1.0, 0.4587], ["Si", 0.3333, 0.3333, 0.4587], ["Si", 0.5, 0.6667, 0.4587], ["Si", 0.5, 0.1667, 0.4587], ["Si", 0.6667, 0.5, 0.4587], ["Si", 0.8333, 0.8333, 0.4587], ["Si", 0.6667, 1.0, 0.4587], ["Si", 0.8333, 0.3333, 0.4587], ["Si", 0.0, 0.6667, 0.4587], ["Si", 0.0, 0.1667, 0.4587], ["C", 0.1667, 0.6667, 0.4458], ["C", 0.3333, 0.0, 0.4458], ["C", 0.1667, 0.1667, 0.4458], ["C", 0.3333, 0.5, 0.4458], ["C", 0.5, 0.8333, 0.4458], ["C", 0.5, 0.3333, 0.4458], ["C", 0.6667, 0.6667, 0.4458], ["C", 0.8333, 0.0, 0.4458], ["C", 0.6667, 0.1667, 0.4458], ["C", 0.8333, 0.5, 0.4458], ["C", 0.0, 0.8333, 0.4458], ["C", 0.0, 0.3333, 0.4458], ["Si", 0.1667, 0.6667, 0.407], ["Si", 0.3333, 0.0, 0.407], ["Si", 0.1667, 0.1667, 0.407], ["Si", 0.3333, 0.5, 0.407], ["Si", 0.5, 0.8333, 0.407], ["Si", 0.5, 0.3333, 0.407], ["Si", 0.6667, 0.6667, 0.407], ["Si", 0.8333, 0.0, 0.407], ["Si", 0.6667, 0.1667, 0.407], ["Si", 0.8333, 0.5, 0.407], ["Si", 0.0, 0.8333, 0.407], ["Si", 0.0, 0.3333, 0.407], ["C", 1.0, 0.5, 0.3943], ["C", 0.1667, 0.8333, 0.3943], ["C", 0.0, 0.0, 0.3943], ["C", 0.1667, 0.3333, 0.3943], ["C", 0.3333, 0.6667, 0.3943], ["C", 0.3333, 0.1667, 0.3943], ["C", 0.5, 0.5, 0.3943], ["C", 0.6667, 0.8333, 0.3943], ["C", 0.5, 1.0, 0.3943], ["C", 0.6667, 0.3333, 0.3943], ["C", 0.8333, 0.6667, 0.3943], ["C", 0.8333, 0.1667, 0.3943], ["Si", 1.0, 0.5, 0.3554], ["Si", 0.1667, 0.8333, 0.3554], ["Si", 0.0, 0.0, 0.3554], ["Si", 0.1667, 0.3333, 0.3554], ["Si", 0.3333, 0.6667, 0.3554], ["Si", 0.3333, 0.1667, 0.3554], ["Si", 0.5, 0.5, 0.3554], ["Si", 0.6667, 0.8333, 0.3554], ["Si", 0.5, 1.0, 0.3554], ["Si", 0.6667, 0.3333, 0.3554], ["Si", 0.8333, 0.6667, 0.3554], ["Si", 0.8333, 0.1667, 0.3554], ["C", 0.1667, 0.6667, 0.3425], ["C", 0.3333, 0.0, 0.3425], ["C", 0.1667, 0.1667, 0.3425], ["C", 0.3333, 0.5, 0.3425], ["C", 0.5, 0.8333, 0.3425], ["C", 0.5, 0.3333, 0.3425], ["C", 0.6667, 0.6667, 0.3425], ["C", 0.8333, 0.0, 0.3425], ["C", 0.6667, 0.1667, 0.3425], ["C", 0.8333, 0.5, 0.3425], ["C", 0.0, 0.8333, 0.3425], ["C", 0.0, 0.3333, 0.3425], ["H", 0.1667, 0.6667, 0.3206], ["H", 0.3333, 0.0, 0.3206], ["H", 0.1667, 0.1667, 0.3206], ["H", 0.3333, 0.5, 0.3206], ["H", 0.5, 0.8333, 0.3206], ["H", 0.5, 0.3333, 0.3206], ["H", 0.6667, 0.6667, 0.3206], ["H", 0.8333, 0.0, 0.3206], ["H", 0.6667, 0.1667, 0.3206], ["H", 0.8333, 0.5, 0.3206], ["H", 0.0, 0.8333, 0.3206], ["H", 0.0, 0.3333, 0.3206], ["Si", 0.0031, 0.4987, 0.9995], ["Si", 0.165, 0.8351, 0.9983], ["Si", 0.9951, 0.0024, 0.9997], ["Si", 0.1656, 0.3389, 0.9997], ["Si", 0.3388, 0.6726, 0.0001], ["Si", 0.3349, 0.164, 0.0007], ["Si", 0.5001, 0.4957, 0.0003], ["Si", 0.6599, 0.8324, 0.0013], ["Si", 0.4968, 0.0044, 0.0008], ["Si", 0.6642, 0.3381, 0.9994], ["Si", 0.8333, 0.6696, 0.9993], ["Si", 0.8344, 0.1647, 0.0002], ["C", 0.1679, 0.6683, 0.0117], ["C", 0.3293, 0.9978, 0.014], ["C", 0.1668, 0.1696, 0.0112], ["C", 0.3352, 0.5026, 0.0123], ["C", 0.4986, 0.8384, 0.014], ["C", 0.4985, 0.3316, 0.0141], ["C", 0.665, 0.6662, 0.0127], ["C", 0.8291, 0.9977, 0.0136], ["C", 0.6685, 0.1711, 0.0115], ["C", 0.8358, 0.5025, 0.0115], ["C", 0.9993, 0.8366, 0.0119], ["C", 0.9985, 0.3325, 0.0135], ["Si", 0.1671, 0.6673, 0.0511], ["Si", 0.3322, 0.999, 0.052], ["Si", 0.1667, 0.1673, 0.0511], ["Si", 0.3336, 0.5003, 0.0514], ["Si", 0.4994, 0.8343, 0.0521], ["Si", 0.4997, 0.3328, 0.0521], ["Si", 0.6666, 0.6665, 0.0515], ["Si", 0.8325, 0.9994, 0.052], ["Si", 0.6672, 0.1678, 0.0512], ["Si", 0.8339, 0.5004, 0.051], ["Si", 0.0, 0.8341, 0.0511], ["Si", 0.9996, 0.3332, 0.0518], ["C", 0.1667, 0.5, 0.0644], ["C", 0.3333, 0.8333, 0.0644], ["C", 0.1667, 1.0, 0.0644], ["C", 0.3333, 0.3333, 0.0644], ["C", 0.5, 0.6667, 0.0644], ["C", 0.5, 0.1667, 0.0644], ["C", 0.6667, 0.5, 0.0644], ["C", 0.8333, 0.8333, 0.0644], ["C", 0.6667, 1.0, 0.0644], ["C", 0.8333, 0.3333, 0.0644], ["C", 0.0, 0.6667, 0.0644], ["C", 0.0, 0.1667, 0.0644], ["Si", 0.1667, 0.5, 0.1033], ["Si", 0.3333, 0.8333, 0.1033], ["Si", 0.1667, 1.0, 0.1033], ["Si", 0.3333, 0.3333, 0.1033], ["Si", 0.5, 0.6667, 0.1033], ["Si", 0.5, 0.1667, 0.1033], ["Si", 0.6667, 0.5, 0.1033], ["Si", 0.8333, 0.8333, 0.1033], ["Si", 0.6667, 1.0, 0.1033], ["Si", 0.8333, 0.3333, 0.1033], ["Si", 0.0, 0.6667, 0.1033], ["Si", 0.0, 0.1667, 0.1033], ["C", 0.1667, 0.6667, 0.1162], ["C", 0.3333, 0.0, 0.1162], ["C", 0.1667, 0.1667, 0.1162], ["C", 0.3333, 0.5, 0.1162], ["C", 0.5, 0.8333, 0.1162], ["C", 0.5, 0.3333, 0.1162], ["C", 0.6667, 0.6667, 0.1162], ["C", 0.8333, 0.0, 0.1162], ["C", 0.6667, 0.1667, 0.1162], ["C", 0.8333, 0.5, 0.1162], ["C", 0.0, 0.8333, 0.1162], ["C", 0.0, 0.3333, 0.1162], ["Si", 0.1667, 0.6667, 0.1549], ["Si", 0.3333, 0.0, 0.1549], ["Si", 0.1667, 0.1667, 0.1549], ["Si", 0.3333, 0.5, 0.1549], ["Si", 0.5, 0.8333, 0.1549], ["Si", 0.5, 0.3333, 0.1549], ["Si", 0.6667, 0.6667, 0.1549], ["Si", 0.8333, 0.0, 0.1549], ["Si", 0.6667, 0.1667, 0.1549], ["Si", 0.8333, 0.5, 0.1549], ["Si", 0.0, 0.8333, 0.1549], ["Si", 0.0, 0.3333, 0.1549], ["C", 1.0, 0.5, 0.1677], ["C", 0.1667, 0.8333, 0.1677], ["C", 0.0, 0.0, 0.1677], ["C", 0.1667, 0.3333, 0.1677], ["C", 0.3333, 0.6667, 0.1677], ["C", 0.3333, 0.1667, 0.1677], ["C", 0.5, 0.5, 0.1677], ["C", 0.6667, 0.8333, 0.1677], ["C", 0.5, 1.0, 0.1677], ["C", 0.6667, 0.3333, 0.1677], ["C", 0.8333, 0.6667, 0.1677], ["C", 0.8333, 0.1667, 0.1677], ["Si", 1.0, 0.5, 0.2065], ["Si", 0.1667, 0.8333, 0.2065], ["Si", 0.0, 0.0, 0.2065], ["Si", 0.1667, 0.3333, 0.2065], ["Si", 0.3333, 0.6667, 0.2065], ["Si", 0.3333, 0.1667, 0.2065], ["Si", 0.5, 0.5, 0.2065], ["Si", 0.6667, 0.8333, 0.2065], ["Si", 0.5, 1.0, 0.2065], ["Si", 0.6667, 0.3333, 0.2065], ["Si", 0.8333, 0.6667, 0.2065], ["Si", 0.8333, 0.1667, 0.2065], ["C", 0.1667, 0.6667, 0.2195], ["C", 0.3333, 0.0, 0.2195], ["C", 0.1667, 0.1667, 0.2195], ["C", 0.3333, 0.5, 0.2195], ["C", 0.5, 0.8333, 0.2195], ["C", 0.5, 0.3333, 0.2195], ["C", 0.6667, 0.6667, 0.2195], ["C", 0.8333, 0.0, 0.2195], ["C", 0.6667, 0.1667, 0.2195], ["C", 0.8333, 0.5, 0.2195], ["C", 0.0, 0.8333, 0.2195], ["C", 0.0, 0.3333, 0.2195], ["H", 0.1667, 0.6667, 0.2414], ["H", 0.3333, 0.0, 0.2414], ["H", 0.1667, 0.1667, 0.2414], ["H", 0.3333, 0.5, 0.2414], ["H", 0.5, 0.8333, 0.2414], ["H", 0.5, 0.3333, 0.2414], ["H", 0.6667, 0.6667, 0.2414], ["H", 0.8333, 0.0, 0.2414], ["H", 0.6667, 0.1667, 0.2414], ["H", 0.8333, 0.5, 0.2414], ["H", 0.0, 0.8333, 0.2414], ["H", 0.0, 0.3333, 0.2414], ["O", 0.1987, 0.9864, 0.636], ["O", 0.2637, 0.9174, 0.6941], ["O", 0.6631, 0.4834, 0.8852], ["B", 0.1774, 0.3629, 0.6228], ["O", 0.24, 0.3864, 0.8557], ["B", 0.9125, 0.0838, 0.9528], ["O", 0.4549, 0.4638, 0.6811], ["O", 0.0112, 0.0338, 0.7223], ["Nb", 0.3293, 0.1932, 0.6352], ["O", 0.9022, 0.3362, 0.7926], ["B", 0.5729, 0.0947, 0.6575], ["O", 0.3514, 0.1493, 0.9675], ["O", 0.1448, 0.589, 0.7593], ["O", 0.9557, 0.036, 0.8803], ["O", 0.6494, 0.6156, 0.8182], ["O", 0.918, 0.09, 0.9252], ["O", 0.6622, 0.1324, 0.635], ["B", 0.162, 0.564, 0.9069], ["O", 0.2221, 0.7506, 0.6576], ["B", 0.568, 0.7777, 0.6595], ["B", 0.3143, 0.0175, 0.7151], ["Nb", 0.85, 0.0672, 0.7207], ["B", 0.768, 0.662, 0.8348], ["B", 0.1968, 0.412, 0.7159], ["O", 0.5128, 0.7075, 0.6834], ["O", 0.1826, 0.5438, 0.8802], ["O", 0.5908, 0.3639, 0.6993], ["O", 0.1936, 0.2826, 0.7155], ["B", 0.8006, 0.2377, 0.8118], ["B", 0.5865, 0.368, 0.7747], ["O", 0.7914, 0.1572, 0.5948], ["Nb", 0.0371, 0.9414, 0.8588], ["O", 0.528, 0.3485, 0.6317], ["O", 0.4926, 0.7157, 0.6358], ["O", 0.9617, 0.6287, 0.7793], ["B", 0.6525, 0.778, 0.9186], ["O", 0.9749, 0.0133, 0.9662], ["O", 0.1553, 0.9358, 0.8899], ["O", 0.1652, 0.3482, 0.5952], ["O", 0.7726, 0.2615, 0.8373], ["O", 0.1633, 0.8404, 0.9652], ["B", 0.6594, 0.1048, 0.6081], ["O", 0.3694, 0.6841, 0.5949], ["O", 0.8815, 0.1837, 0.7531], ["O", 0.3366, 0.1759, 0.5949], ["O", 0.1284, 0.4563, 0.9254], ["O", 0.654, 0.3506, 0.5928], ["B", 0.6331, 0.2612, 0.7009], ["B", 0.1421, 0.421, 0.865], ["O", 0.632, 0.8153, 0.5948], ["O", 0.4381, 0.9742, 0.6571], ["B", 0.3714, 0.3988, 0.8614], ["O", 0.3178, 0.5377, 0.7088], ["O", 0.5212, 0.4832, 0.594], ["B", 0.843, 0.2051, 0.7775], ["O", 0.6313, 0.8245, 0.9681], ["O", 0.3532, 0.0192, 0.9287], ["O", 0.8413, 0.4148, 0.8756], ["B", 0.3086, 0.8812, 0.6706], ["O", 0.9082, 0.0682, 0.6373], ["O", 0.7183, 0.477, 0.766], ["B", 0.5382, 0.1667, 0.7415], ["B", 0.0459, 0.5018, 0.7395], ["O", 0.8312, 0.6689, 0.9662], ["B", 0.8338, 0.72, 0.9403], ["O", 0.0151, 0.5236, 0.5975], ["O", 0.4828, 0.0157, 0.9674], ["O", 0.8009, 0.5584, 0.8445], ["O", 0.3675, 0.6853, 0.9666], ["O", 0.0244, 0.4901, 0.966], ["O", 0.5193, 0.2296, 0.7639], ["B", 0.8599, 0.5283, 0.7611], ["O", 0.1848, 0.7103, 0.802], ["O", 0.4577, 0.4103, 0.84], ["O", 0.1083, 0.791, 0.8442], ["B", 0.1447, 0.8709, 0.6196], ["B", 0.5699, 0.3966, 0.6058], ["B", 0.8766, 0.3436, 0.8566], ["B", 0.5004, 0.7486, 0.9537], ["O", 0.1608, 0.459, 0.6375], ["O", 0.728, 0.8911, 0.9015], ["O", 0.8506, 0.1524, 0.9667], ["O", 0.1964, 0.8619, 0.5949], ["O", 0.7383, 0.111, 0.7962], ["O", 0.0756, 0.4211, 0.722], ["B", 0.5394, 0.4734, 0.8175], ["B", 0.5363, 0.4151, 0.8996], ["O", 0.5062, 0.4765, 0.967], ["O", 0.5375, 0.3753, 0.926], ["O", 0.7006, 0.9026, 0.7251], ["O", 0.988, 0.0056, 0.5964], ["O", 0.9568, 0.7846, 0.9256], ["Nb", 0.0764, 0.5803, 0.6371], ["B", 0.8898, 0.7393, 0.6174], ["O", 0.8579, 0.8027, 0.8404], ["O", 0.6327, 0.1842, 0.6791], ["O", 0.5101, 0.3893, 0.7946], ["O", 0.258, 0.1041, 0.7215], ["B", 0.8186, 0.0327, 0.6602], ["O", 0.8668, 0.1203, 0.6824], ["B", 0.429, 0.5676, 0.6914], ["O", 0.6452, 0.3522, 0.9662], ["B", 0.4754, 0.3498, 0.6848], ["O", 0.912, 0.4905, 0.7387], ["O", 0.1798, 0.6966, 0.9142], ["O", 0.7058, 0.6954, 0.9291], ["B", 0.7649, 0.4837, 0.8686], ["O", 0.512, 0.7402, 0.9262], ["O", 0.6664, 0.2311, 0.7265], ["B", 0.0949, 0.6409, 0.7793], ["B", 0.5625, 0.402, 0.9529], ["Nb", 0.1627, 0.8559, 0.9232], ["O", 0.8272, 0.662, 0.5947], ["O", 0.408, 0.3879, 0.8879], ["B", 0.5007, 0.7408, 0.6087], ["O", 0.9254, 0.4866, 0.6564], ["O", 0.1434, 0.0709, 0.8357], ["O", 0.0028, 0.341, 0.8555], ["O", 0.3807, 0.2176, 0.6728], ["B", 0.1523, 0.1389, 0.7197], ["B", 0.9114, 0.9684, 0.621], ["B", 0.1428, 0.7506, 0.8235], ["O", 0.2137, 0.2733, 0.6368], ["O", 0.85, 0.8272, 0.6298], ["B", 0.3971, 0.062, 0.9547], ["O", 0.0148, 0.7448, 0.6277], ["B", 0.1032, 0.4374, 0.9528], ["B", 0.8692, 0.0043, 0.9023], ["O", 0.6863, 0.9113, 0.6597], ["O", 0.4306, 0.0382, 0.7304], ["O", 0.529, 0.0246, 0.5943], ["O", 0.1558, 0.3587, 0.9663]]}, "structure_after_r2scan": {"lattice_angstrom": [[9.228, 5.328, 0.0], [-9.228, 5.328, 0.0], [0.0, 0.0, 48.766]], "sites_fractional": [["Si", 0.0011, 0.5024, 0.5637], ["Si", 0.1715, 0.8365, 0.5619], ["Si", 0.9948, 0.0005, 0.5638], ["Si", 0.1657, 0.334, 0.5628], ["Si", 0.3388, 0.6697, 0.5619], ["Si", 0.3328, 0.1668, 0.562], ["Si", 0.5025, 0.4964, 0.5609], ["Si", 0.6596, 0.8297, 0.5615], ["Si", 0.504, 0.0046, 0.5606], ["Si", 0.6651, 0.3365, 0.5599], ["Si", 0.8326, 0.6655, 0.5613], ["Si", 0.8266, 0.1663, 0.5618], ["C", 0.1691, 0.6677, 0.5502], ["C", 0.3351, 0.0019, 0.549], ["C", 0.1634, 0.1654, 0.5503], ["C", 0.3344, 0.4997, 0.5499], ["C", 0.4995, 0.8358, 0.548], ["C", 0.4969, 0.3308, 0.5474], ["C", 0.6667, 0.6669, 0.5488], ["C", 0.8293, 0.9985, 0.5501], ["C", 0.6667, 0.171, 0.5476], ["C", 0.8356, 0.5017, 0.5489], ["C", 0.0011, 0.8355, 0.5506], ["C", 0.9982, 0.3332, 0.5505], ["Si", 0.1672, 0.6667, 0.5108], ["Si", 0.334, 0.0005, 0.5103], ["Si", 0.1658, 0.1661, 0.5109], ["Si", 0.3334, 0.4996, 0.5106], ["Si", 0.4997, 0.8337, 0.5099], ["Si", 0.4989, 0.3324, 0.5096], ["Si", 0.6666, 0.6666, 0.5102], ["Si", 0.8326, 0.9995, 0.5108], ["Si", 0.6667, 0.1676, 0.5097], ["Si", 0.8341, 0.5002, 0.5103], ["Si", 0.0003, 0.8341, 0.5109], ["Si", 0.9993, 0.3333, 0.511], ["C", 0.1667, 0.5, 0.4975], ["C", 0.3333, 0.8333, 0.4975], ["C", 0.1667, 1.0, 0.4975], ["C", 0.3333, 0.3333, 0.4975], ["C", 0.5, 0.6667, 0.4975], ["C", 0.5, 0.1667, 0.4975], ["C", 0.6667, 0.5, 0.4975], ["C", 0.8333, 0.8333, 0.4975], ["C", 0.6667, 1.0, 0.4975], ["C", 0.8333, 0.3333, 0.4975], ["C", 0.0, 0.6667, 0.4975], ["C", 0.0, 0.1667, 0.4975], ["Si", 0.1667, 0.5, 0.4587], ["Si", 0.3333, 0.8333, 0.4587], ["Si", 0.1667, 1.0, 0.4587], ["Si", 0.3333, 0.3333, 0.4587], ["Si", 0.5, 0.6667, 0.4587], ["Si", 0.5, 0.1667, 0.4587], ["Si", 0.6667, 0.5, 0.4587], ["Si", 0.8333, 0.8333, 0.4587], ["Si", 0.6667, 1.0, 0.4587], ["Si", 0.8333, 0.3333, 0.4587], ["Si", 0.0, 0.6667, 0.4587], ["Si", 0.0, 0.1667, 0.4587], ["C", 0.1667, 0.6667, 0.4458], ["C", 0.3333, 0.0, 0.4458], ["C", 0.1667, 0.1667, 0.4458], ["C", 0.3333, 0.5, 0.4458], ["C", 0.5, 0.8333, 0.4458], ["C", 0.5, 0.3333, 0.4458], ["C", 0.6667, 0.6667, 0.4458], ["C", 0.8333, 0.0, 0.4458], ["C", 0.6667, 0.1667, 0.4458], ["C", 0.8333, 0.5, 0.4458], ["C", 0.0, 0.8333, 0.4458], ["C", 0.0, 0.3333, 0.4458], ["Si", 0.1667, 0.6667, 0.407], ["Si", 0.3333, 0.0, 0.407], ["Si", 0.1667, 0.1667, 0.407], ["Si", 0.3333, 0.5, 0.407], ["Si", 0.5, 0.8333, 0.407], ["Si", 0.5, 0.3333, 0.407], ["Si", 0.6667, 0.6667, 0.407], ["Si", 0.8333, 0.0, 0.407], ["Si", 0.6667, 0.1667, 0.407], ["Si", 0.8333, 0.5, 0.407], ["Si", 0.0, 0.8333, 0.407], ["Si", 0.0, 0.3333, 0.407], ["C", 1.0, 0.5, 0.3943], ["C", 0.1667, 0.8333, 0.3943], ["C", 0.0, 0.0, 0.3943], ["C", 0.1667, 0.3333, 0.3943], ["C", 0.3333, 0.6667, 0.3943], ["C", 0.3333, 0.1667, 0.3943], ["C", 0.5, 0.5, 0.3943], ["C", 0.6667, 0.8333, 0.3943], ["C", 0.5, 1.0, 0.3943], ["C", 0.6667, 0.3333, 0.3943], ["C", 0.8333, 0.6667, 0.3943], ["C", 0.8333, 0.1667, 0.3943], ["Si", 1.0, 0.5, 0.3554], ["Si", 0.1667, 0.8333, 0.3554], ["Si", 0.0, 0.0, 0.3554], ["Si", 0.1667, 0.3333, 0.3554], ["Si", 0.3333, 0.6667, 0.3554], ["Si", 0.3333, 0.1667, 0.3554], ["Si", 0.5, 0.5, 0.3554], ["Si", 0.6667, 0.8333, 0.3554], ["Si", 0.5, 1.0, 0.3554], ["Si", 0.6667, 0.3333, 0.3554], ["Si", 0.8333, 0.6667, 0.3554], ["Si", 0.8333, 0.1667, 0.3554], ["C", 0.1667, 0.6667, 0.3425], ["C", 0.3333, 0.0, 0.3425], ["C", 0.1667, 0.1667, 0.3425], ["C", 0.3333, 0.5, 0.3425], ["C", 0.5, 0.8333, 0.3425], ["C", 0.5, 0.3333, 0.3425], ["C", 0.6667, 0.6667, 0.3425], ["C", 0.8333, 0.0, 0.3425], ["C", 0.6667, 0.1667, 0.3425], ["C", 0.8333, 0.5, 0.3425], ["C", 0.0, 0.8333, 0.3425], ["C", 0.0, 0.3333, 0.3425], ["H", 0.1667, 0.6667, 0.3206], ["H", 0.3333, 0.0, 0.3206], ["H", 0.1667, 0.1667, 0.3206], ["H", 0.3333, 0.5, 0.3206], ["H", 0.5, 0.8333, 0.3206], ["H", 0.5, 0.3333, 0.3206], ["H", 0.6667, 0.6667, 0.3206], ["H", 0.8333, 0.0, 0.3206], ["H", 0.6667, 0.1667, 0.3206], ["H", 0.8333, 0.5, 0.3206], ["H", 0.0, 0.8333, 0.3206], ["H", 0.0, 0.3333, 0.3206], ["Si", 0.0036, 0.4964, 0.9995], ["Si", 0.1657, 0.8327, 0.9986], ["Si", 0.9958, 0.9999, 0.9999], ["Si", 0.1661, 0.3361, 0.0002], ["Si", 0.3392, 0.6699, 0.0001], ["Si", 0.3352, 0.1626, 0.0009], ["Si", 0.5008, 0.4937, 0.0004], ["Si", 0.6606, 0.8303, 0.0012], ["Si", 0.4973, 0.0026, 0.0007], ["Si", 0.6653, 0.3361, 0.9998], ["Si", 0.8346, 0.6678, 0.9996], ["Si", 0.8356, 0.1625, 0.9998], ["C", 0.1684, 0.6662, 0.0117], ["C", 0.33, 0.9963, 0.014], ["C", 0.1671, 0.1673, 0.0114], ["C", 0.3359, 0.5004, 0.0124], ["C", 0.4992, 0.8368, 0.0138], ["C", 0.4989, 0.3299, 0.0142], ["C", 0.666, 0.6646, 0.0126], ["C", 0.8294, 0.9957, 0.0135], ["C", 0.6695, 0.1689, 0.0113], ["C", 0.8366, 0.5008, 0.0116], ["C", 0.0001, 0.8348, 0.012], ["C", 0.9984, 0.3302, 0.0136], ["Si", 0.1672, 0.6669, 0.051], ["Si", 0.3323, 0.9987, 0.0519], ["Si", 0.1668, 0.1668, 0.0511], ["Si", 0.3339, 0.5, 0.0514], ["Si", 0.4994, 0.8342, 0.052], ["Si", 0.4997, 0.3325, 0.0521], ["Si", 0.6666, 0.6662, 0.0514], ["Si", 0.8323, 0.999, 0.0518], ["Si", 0.6675, 0.1673, 0.051], ["Si", 0.8341, 0.5, 0.051], ["Si", 0.0001, 0.8338, 0.0511], ["Si", 0.9993, 0.3326, 0.0517], ["C", 0.1667, 0.5, 0.0644], ["C", 0.3333, 0.8333, 0.0644], ["C", 0.1667, 1.0, 0.0644], ["C", 0.3333, 0.3333, 0.0644], ["C", 0.5, 0.6667, 0.0644], ["C", 0.5, 0.1667, 0.0644], ["C", 0.6667, 0.5, 0.0644], ["C", 0.8333, 0.8333, 0.0644], ["C", 0.6667, 1.0, 0.0644], ["C", 0.8333, 0.3333, 0.0644], ["C", 0.0, 0.6667, 0.0644], ["C", 0.0, 0.1667, 0.0644], ["Si", 0.1667, 0.5, 0.1033], ["Si", 0.3333, 0.8333, 0.1033], ["Si", 0.1667, 1.0, 0.1033], ["Si", 0.3333, 0.3333, 0.1033], ["Si", 0.5, 0.6667, 0.1033], ["Si", 0.5, 0.1667, 0.1033], ["Si", 0.6667, 0.5, 0.1033], ["Si", 0.8333, 0.8333, 0.1033], ["Si", 0.6667, 1.0, 0.1033], ["Si", 0.8333, 0.3333, 0.1033], ["Si", 0.0, 0.6667, 0.1033], ["Si", 0.0, 0.1667, 0.1033], ["C", 0.1667, 0.6667, 0.1162], ["C", 0.3333, 0.0, 0.1162], ["C", 0.1667, 0.1667, 0.1162], ["C", 0.3333, 0.5, 0.1162], ["C", 0.5, 0.8333, 0.1162], ["C", 0.5, 0.3333, 0.1162], ["C", 0.6667, 0.6667, 0.1162], ["C", 0.8333, 0.0, 0.1162], ["C", 0.6667, 0.1667, 0.1162], ["C", 0.8333, 0.5, 0.1162], ["C", 0.0, 0.8333, 0.1162], ["C", 0.0, 0.3333, 0.1162], ["Si", 0.1667, 0.6667, 0.1549], ["Si", 0.3333, 0.0, 0.1549], ["Si", 0.1667, 0.1667, 0.1549], ["Si", 0.3333, 0.5, 0.1549], ["Si", 0.5, 0.8333, 0.1549], ["Si", 0.5, 0.3333, 0.1549], ["Si", 0.6667, 0.6667, 0.1549], ["Si", 0.8333, 0.0, 0.1549], ["Si", 0.6667, 0.1667, 0.1549], ["Si", 0.8333, 0.5, 0.1549], ["Si", 0.0, 0.8333, 0.1549], ["Si", 0.0, 0.3333, 0.1549], ["C", 1.0, 0.5, 0.1677], ["C", 0.1667, 0.8333, 0.1677], ["C", 0.0, 0.0, 0.1677], ["C", 0.1667, 0.3333, 0.1677], ["C", 0.3333, 0.6667, 0.1677], ["C", 0.3333, 0.1667, 0.1677], ["C", 0.5, 0.5, 0.1677], ["C", 0.6667, 0.8333, 0.1677], ["C", 0.5, 1.0, 0.1677], ["C", 0.6667, 0.3333, 0.1677], ["C", 0.8333, 0.6667, 0.1677], ["C", 0.8333, 0.1667, 0.1677], ["Si", 1.0, 0.5, 0.2065], ["Si", 0.1667, 0.8333, 0.2065], ["Si", 0.0, 0.0, 0.2065], ["Si", 0.1667, 0.3333, 0.2065], ["Si", 0.3333, 0.6667, 0.2065], ["Si", 0.3333, 0.1667, 0.2065], ["Si", 0.5, 0.5, 0.2065], ["Si", 0.6667, 0.8333, 0.2065], ["Si", 0.5, 1.0, 0.2065], ["Si", 0.6667, 0.3333, 0.2065], ["Si", 0.8333, 0.6667, 0.2065], ["Si", 0.8333, 0.1667, 0.2065], ["C", 0.1667, 0.6667, 0.2195], ["C", 0.3333, 0.0, 0.2195], ["C", 0.1667, 0.1667, 0.2195], ["C", 0.3333, 0.5, 0.2195], ["C", 0.5, 0.8333, 0.2195], ["C", 0.5, 0.3333, 0.2195], ["C", 0.6667, 0.6667, 0.2195], ["C", 0.8333, 0.0, 0.2195], ["C", 0.6667, 0.1667, 0.2195], ["C", 0.8333, 0.5, 0.2195], ["C", 0.0, 0.8333, 0.2195], ["C", 0.0, 0.3333, 0.2195], ["H", 0.1667, 0.6667, 0.2414], ["H", 0.3333, 0.0, 0.2414], ["H", 0.1667, 0.1667, 0.2414], ["H", 0.3333, 0.5, 0.2414], ["H", 0.5, 0.8333, 0.2414], ["H", 0.5, 0.3333, 0.2414], ["H", 0.6667, 0.6667, 0.2414], ["H", 0.8333, 0.0, 0.2414], ["H", 0.6667, 0.1667, 0.2414], ["H", 0.8333, 0.5, 0.2414], ["H", 0.0, 0.8333, 0.2414], ["H", 0.0, 0.3333, 0.2414], ["O", 0.1997, 0.9756, 0.6368], ["O", 0.318, 0.881, 0.6962], ["O", 0.6678, 0.4449, 0.8846], ["B", 0.1679, 0.3445, 0.6237], ["O", 0.2658, 0.3964, 0.855], ["B", 0.9125, 0.0754, 0.9525], ["O", 0.5056, 0.4372, 0.69], ["O", 0.0044, 0.0277, 0.729], ["Nb", 0.3313, 0.1836, 0.6357], ["O", 0.877, 0.2751, 0.8016], ["B", 0.5628, 0.0515, 0.6557], ["O", 0.3523, 0.1484, 0.9676], ["O", 0.1662, 0.5256, 0.7618], ["O", 0.9611, 0.0015, 0.8815], ["O", 0.7157, 0.5578, 0.8219], ["O", 0.914, 0.0734, 0.9247], ["O", 0.6607, 0.1142, 0.635], ["B", 0.172, 0.5564, 0.9084], ["O", 0.2083, 0.7188, 0.658], ["B", 0.5658, 0.7465, 0.66], ["B", 0.3038, 0.9607, 0.7165], ["Nb", 0.8298, 0.0377, 0.7267], ["B", 0.8247, 0.6515, 0.8388], ["B", 0.218, 0.3464, 0.7179], ["O", 0.5129, 0.657, 0.6819], ["O", 0.2077, 0.544, 0.8823], ["O", 0.5697, 0.2733, 0.7076], ["O", 0.2382, 0.2292, 0.7174], ["B", 0.7976, 0.1873, 0.8241], ["B", 0.6236, 0.3009, 0.7817], ["O", 0.793, 0.1541, 0.5949], ["Nb", 0.0605, 0.9361, 0.8575], ["O", 0.524, 0.3465, 0.632], ["O", 0.4929, 0.6972, 0.6356], ["O", 0.9846, 0.5721, 0.7797], ["B", 0.6522, 0.7635, 0.9184], ["O", 0.9755, 0.0071, 0.9664], ["O", 0.1635, 0.9045, 0.8876], ["O", 0.1656, 0.3373, 0.5959], ["O", 0.7831, 0.2296, 0.8492], ["O", 0.1661, 0.8365, 0.9654], ["B", 0.6601, 0.0965, 0.6076], ["O", 0.3677, 0.6796, 0.5954], ["O", 0.8339, 0.102, 0.7644], ["O", 0.335, 0.1699, 0.5956], ["O", 0.1255, 0.4423, 0.9258], ["O", 0.6518, 0.347, 0.5933], ["B", 0.6109, 0.1718, 0.7041], ["B", 0.1668, 0.4191, 0.8678], ["O", 0.6304, 0.8106, 0.5951], ["O", 0.428, 0.935, 0.6517], ["B", 0.3891, 0.3917, 0.8598], ["O", 0.3161, 0.4759, 0.7066], ["O", 0.5204, 0.4811, 0.5941], ["B", 0.8155, 0.1346, 0.7895], ["O", 0.6321, 0.8198, 0.9678], ["O", 0.35, 0.0166, 0.9287], ["O", 0.8726, 0.4068, 0.8838], ["B", 0.3141, 0.8442, 0.6691], ["O", 0.8982, 0.0503, 0.6406], ["O", 0.7384, 0.414, 0.7688], ["B", 0.5344, 0.0959, 0.747], ["B", 0.0631, 0.4208, 0.7447], ["O", 0.8373, 0.6671, 0.9664], ["B", 0.8389, 0.7149, 0.9404], ["O", 0.0078, 0.5131, 0.5969], ["O", 0.4816, 0.0134, 0.9673], ["O", 0.8754, 0.5968, 0.8593], ["O", 0.3686, 0.68, 0.9666], ["O", 0.024, 0.4843, 0.9661], ["O", 0.563, 0.1603, 0.7719], ["B", 0.879, 0.4572, 0.7646], ["O", 0.2217, 0.6958, 0.7977], ["O", 0.4766, 0.4117, 0.8382], ["O", 0.1692, 0.8302, 0.8343], ["B", 0.1439, 0.8609, 0.6201], ["B", 0.5678, 0.394, 0.6061], ["B", 0.8966, 0.3231, 0.8659], ["B", 0.5012, 0.7403, 0.9537], ["O", 0.1321, 0.427, 0.6385], ["O", 0.7269, 0.8755, 0.9011], ["O", 0.8533, 0.1475, 0.9663], ["O", 0.1951, 0.8542, 0.5952], ["O", 0.7357, 0.0508, 0.8121], ["O", 0.0929, 0.3334, 0.7291], ["B", 0.5867, 0.4316, 0.8219], ["B", 0.5422, 0.3931, 0.8992], ["O", 0.5074, 0.4729, 0.967], ["O", 0.5393, 0.3692, 0.9264], ["O", 0.698, 0.8618, 0.7272], ["O", 0.981, 0.0008, 0.5977], ["O", 0.9623, 0.7821, 0.9256], ["Nb", 0.0576, 0.5565, 0.6363], ["B", 0.8886, 0.7306, 0.6176], ["O", 0.8958, 0.7962, 0.8351], ["O", 0.6126, 0.1134, 0.6803], ["O", 0.56, 0.32, 0.804], ["O", 0.1926, 0.9882, 0.7158], ["B", 0.8103, 0.0067, 0.6641], ["O", 0.8567, 0.0868, 0.6873], ["B", 0.4435, 0.521, 0.6924], ["O", 0.6476, 0.3505, 0.9666], ["B", 0.4846, 0.3014, 0.6903], ["O", 0.9242, 0.3965, 0.7447], ["O", 0.1884, 0.6862, 0.917], ["O", 0.7091, 0.6837, 0.929], ["B", 0.8019, 0.4806, 0.8763], ["O", 0.5123, 0.7249, 0.9263], ["O", 0.6458, 0.1225, 0.7278], ["B", 0.1219, 0.5952, 0.7792], ["B", 0.5638, 0.398, 0.9533], ["Nb", 0.1665, 0.8448, 0.9234], ["O", 0.8257, 0.6562, 0.5949], ["O", 0.418, 0.3672, 0.8861], ["B", 0.4993, 0.7318, 0.6088], ["O", 0.9013, 0.4698, 0.6545], ["O", 0.166, 0.0891, 0.8391], ["O", 0.023, 0.3223, 0.8629], ["O", 0.3886, 0.1938, 0.6731], ["B", 0.1437, 0.0817, 0.7215], ["B", 0.9057, 0.9584, 0.6225], ["B", 0.1935, 0.7651, 0.8164], ["O", 0.2146, 0.2633, 0.6382], ["O", 0.848, 0.8164, 0.6306], ["B", 0.3953, 0.0595, 0.9548], ["O", 0.0133, 0.735, 0.6279], ["B", 0.1008, 0.4283, 0.9533], ["B", 0.8708, 0.9825, 0.9024], ["O", 0.6761, 0.8849, 0.663], ["O", 0.3943, 0.0061, 0.7392], ["O", 0.5296, 0.0206, 0.594], ["O", 0.1554, 0.3525, 0.9669]]}, "definitions": "The barrier for holes is the channel's valence edge less the insulator's, and that for electrons is the insulator's conduction edge less the channel's. By our own rule, the glass's valence edge passes over one filled level for every 20 anions, which in oxides usually puts it 0.2 to 0.7 eV under the highest, and with nitrogen can put it further. Its conduction edge passes over up to as many empty levels that are spread over fewer than ten atoms.", "run_times": ["r²SCAN and HSE06 on the channel's crystal (8 atoms): 8 s on 16 vCPUs (Intel Xeon).", "melt, quench and vibrations of the glass with PET-MAD, 6 runs (130 atoms): 2,353 to 3,696 s each on 4 vCPUs (AMD EPYC).", "r²SCAN relaxation of the glass in the DFT code, 6 runs (130 atoms): 389 to 1,082 s each on 16 vCPUs (AMD EPYC, Intel Xeon).", "levels of the glass in the DFT code, once with HSE06 and twice with dielectric-dependent PBE0, 6 runs (130 atoms): 243 to 851 s each on 16 vCPUs (AMD EPYC, Intel Xeon).", "melt and quench of the insulator on the channel with PET-MAD, 10 runs (300 atoms): 945 to 2,465 s each on 16 vCPUs (AMD EPYC).", "r²SCAN relaxation of the stack in the DFT code, 10 runs (396 atoms): 237 to 550 s each on 16 vCPUs (AMD EPYC, Intel Xeon)."]}